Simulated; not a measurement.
{"formula": "CoPt", "space_group": "P4/mmm", "property": "dilute substitutional solute", "of": {"solute": "Mo"}, "method": {"name": "r²SCAN supercell, relaxed in a fixed cell and corrected for its strain", "program": "dft", "known_error": "In pure non-magnetic metals, plain r²SCAN missed 22 measured heats of solution by 0.13 eV on average and up to 0.5, 32 changes of volume by 0.6 Å³ and up to 3.8, with transition metals' the worst, and 18 bindings with a vacancy by 0.07 eV and up to 0.2, and all three heats at saturation were 0.3 to 0.7 eV too high; no compound was checked; no magnet was checked in this functional."}, "notes": ["Those differ slightly, which adds to the error of any difference between the runs, and can by itself fail a check.", "One atom of Mo took the place of one of Co or Pt in a ferromagnetic supercell of 64 atoms that repeats every 10.6 Å, and the atoms were relaxed in the fixed cell. Each of two unlike sites was calculated.", "No site between the atoms was calculated. Each relaxation kept its starting symmetry, so a lower form with less would have been missed. Zero-point motion and the entropy of vibrations are left out.", "The values leave out spin–orbit coupling.", "The remaining notes are on the crystal's structure and ground state.", "r²SCAN puts the magnetic metals Cr, Fe and Co too low in energy beside many of their compounds, so one that has been made can seem unstable, most of all where that element is among its competing phases.", "r²SCAN can give a metal moments that are too large, or that the real one lacks, and can choose the wrong order."], "structure": {"cell": {"a": 2.675, "c": 3.732}, "sites": [["Co", "1a", 0, 0, 0], ["Pt", "1d", 0.5, 0.5, 0.5]], "relaxed_in": "r²SCAN", "starting_structure": "a measured one from the Crystallography Open Database"}, "values": {"replaces": "Co", "heat_of_solution_from_its_element_eV": -0.34, "chemical_potential_of_the_replaced_atom_for_that_heat_from_its_element_eV": -0.1, "heat_of_solution_at_saturation_eV": 0.46, "change_of_volume_Å3_per_solute_atom": 4.3, "solute_moment_μB": -0.5}, "ground_state": {"method": "r²SCAN", "program": "dft", "energy_above_hull_meV_per_atom": 2, "magnetic_order": "ferromagnetic"}, "notes_on_the_results": {"notes": ["Its heat of solution on Co is −0.34 eV, counted from bcc Mo (space group Im-3m), so dissolving it gives off heat. That is for the growth of the host that favours the solute most, with a chemical potential, counted from the element at 0 K, of −0.10 eV for Co, in equilibrium with solid CoPt₂ from Alexandria. It would be 0.88 eV on Pt, in the growth that favours each. At saturation the heat on Co is 0.46 eV, with chemical potentials, counted from the elements at 0 K, of −0.80 eV for Mo and −0.10 eV for Co, in equilibrium with solid Co₃Pt from the Materials Project and solid MoPt₂ from the Materials Project. The higher that is, the less dissolves.", "Relaxing moves the nearest atoms: 8 Pt by 0.01 Å outwards on average; 4 Co by 0.02 Å outwards on average. By the cell's stress and the host's bulk modulus, each atom of Mo would swell the crystal by 4.3 Å³, or 32% of a mean atom's volume. The Mo has a moment of 0.52 μB, against the host's. It changes the crystal's net moment by −4.44 μB."]}, "run_times": {"this_property": ["Choice of a supercell: 5 s on 16 vCPUs (Intel Xeon).", "r²SCAN single point, 3 runs (2 atoms, 6,144 k-points, spin-polarised): 11 to 41 s each on 4 vCPUs, summing to 93 s.", "r²SCAN single point, 4 runs (64 atoms, spin-polarised): from 76 s (16 k-points) to 5.0 min (192 k-points) on 16 vCPUs (AMD EPYC), summing to 12 min.", "r²SCAN relaxation in a fixed cell, 4 runs (64 atoms, 16 k-points, spin-polarised, 4 steps): 44 s to 1.7 min each on 16 vCPUs (AMD EPYC), summing to 4.8 min.", "r²SCAN single point, 2 runs (64 atoms, 16 k-points, spin-polarised): 4.2 to 7.1 min each on 16 vCPUs (AMD EPYC).", "Together these used 7.7 vCPU-hours.", "Its runs, timed or not, include those on the perfect crystal, but not any shared ones behind its elements' energies and its competing phases."]}}